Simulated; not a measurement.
{"formula": "CaZn2Sb2", "space_group": "P-3m1", "property": "point defect", "of": {"defect": "Co on Zn's site"}, "method": {"name": "HSE06 supercell at one k-point, with the atoms held where r²SCAN+rVV10 left them after a search in PBEsol, and corrected for its size", "program": "VASP 6.6.1, with our DFT code for the band gap and the permittivities, and pydefect 0.10.1 for the correction", "known_error": "Twelve levels of V to Ni in five semiconductors, none an oxide or halide, lay 0.2 eV too near the valence band on average and up to 0.75."}, "notes": ["Where Co has a partly filled d or f shell, its levels are less sure, since its structures and spins come from semilocal functionals, and a hybrid too can misplace such a shell.", "Only the nearest neighbours are listed, so longer bonds may be left out.", "The remaining notes are on the crystal's structure and ground state.", "With spin–orbit coupling a gap in r²SCAN+rVV10 is usually too narrow, so it needn't be nearer the real one than the gap without."], "caution": "Some of these results are doubtful; see the notes after them.", "structure": {"cell": {"a": 4.42, "c": 7.413}, "sites": [["Ca", "1a", 0, 0, 0], ["Zn", "2d", "1/3", "2/3", 0.3684], ["Sb", "2d", "1/3", "2/3", 0.7422]], "relaxed_in": "r²SCAN+rVV10", "starting_structure": "a measured one from the Crystallography Open Database"}, "values": {"host_band_gap_eV": 0.5, "stable_charges": [0, -1], "transition_levels": [{"charges": "0/-1", "above_valence_band_eV": 0.14, "below_conduction_band_eV": 0.36}]}, "ground_state": {"method": "r²SCAN+rVV10", "program": "our DFT code", "energy_above_hull_meV_per_atom": 0, "magnetic_order": "none"}, "notes_on_the_results": {"notes": ["Charges from +3 to −3 were calculated, in a supercell of 50 atoms whose images lie 10.7 Å apart. There, at one mean-value k-point, away from Γ, VASP relaxed 36 defect structures with PBEsol, and then, with r²SCAN+rVV10, the best at each charge that the defect held. A relaxation stops, often at its first step in the second functional, once it is predicted to gain under 4 meV more in the first or 8 meV in the second, and that gain is counted. One that runs out of steps may have up to 50 meV left. The size correction (after Kumagai and Oba) uses a static permittivity of 19 to 22 by axis, from our DFT code's perturbation theory with r²SCAN. That functional gives this crystal a direct gap of only 0.16 eV, so the permittivity is a rough one, from a coarse k-mesh that avoids the points of high symmetry.", "VASP then ran HSE06 on four of the defect's structures and on the perfect cell, with the atoms held. Those are the states that were stable in r²SCAN or might become so, with any other spin that lay lowest in PBEsol but that neither of the two could hold, and the hybrid hasn't tested any other charge. The valence-band top is the perfect cell's highest level, moved by r²SCAN's step from its k-point to the true top, and the gap of 0.5 eV is HSE06's by our DFT code. Spin–orbit coupling is left out, and may narrow that gap by up to a few tenths of an eV.", "As the Fermi level rises through the gap, the defect's charge goes from 0 to −1. (0/−1) lies 0.14 eV above the valence-band top and 0.36 eV below the conduction-band bottom. No positive state was found to be stable in the gap.", "Counting from the valence-band top, the study from r²SCAN+rVV10's energies, in the same gap, has (0/−1) at 0.10 eV.", "At a charge of 0, with three unpaired electrons and 90% of the atoms' spin on one Co, it has 4 Sb at 2.63 to 2.69 Å and 3 Zn at 2.93 to 3.04 Å, where Zn had 4 Sb at 2.68 to 2.77 Å and 3 Zn at 3.21 Å, and lies 0.3 Å off the site. At a charge of −1, with two unpaired electrons and 96% of the atoms' spin on one Co, it has 4 Sb at 2.58 to 2.75 Å and 3 Zn at 2.76 to 2.87 Å, where Zn had 4 Sb at 2.68 to 2.77 Å and 3 Zn at 3.21 Å, and lies 0.4 Å off the site.", "In HSE06 some of the charge is in a band at a charge of +1 and −2, so those are left out.", "The remaining notes are on the crystal's structure and ground state.", "In r²SCAN+rVV10, a gap as narrow as this crystal's is often half the real one, or less."]}, "run_times": {"this_property": ["Our DFT code, r²SCAN single point, 2 runs (5 atoms): 6 s (75 k-points) and 7 s (375 k-points) on 4 vCPUs (AMD EPYC).", "Our DFT code, r²SCAN single point with band energies, 3 runs (5 atoms, 240 k-points): from 7 s (bands at 3 k-points) to 18 s (bands at 139 k-points) on 4 vCPUs, summing to 33 s.", "Our DFT code, HSE06 single point (5 atoms, 144 k-points): 20 s on 16 vCPUs (AMD EPYC).", "Our DFT code, HSE06 single point with band energies (5 atoms, 144 k-points, bands at 4 k-points): 43 s on 16 vCPUs (AMD EPYC).", "Our DFT code, r²SCAN single point with band energies (5 atoms, 196 k-points, bands at 4 k-points): 7 s on 4 vCPUs (AMD EPYC).", "Our DFT code, r²SCAN DFPT permittivity and Born charges with their ground state (5 atoms, 75 k-points): 2.3 min on 4 vCPUs (AMD EPYC).", "Our DFT code, r²SCAN DFPT Γ-point phonons with their ground state (5 atoms, 75 k-points): 4.5 min on 4 vCPUs (AMD EPYC).", "pydefect, finite-size charge corrections, 42 runs: 2 to 3 s each on 4 vCPUs (AMD EPYC), summing to 1.7 min.", "Its runs, timed or not, include those on the perfect crystal, and the semilocal search for the defect's structures."]}}